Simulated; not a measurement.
{"formula": "Rb2LiCoH6", "space_group": "P-3m1", "property": "phonon spectrum", "method": {"name": "harmonic phonons by finite displacements in r²SCAN", "program": "The DFT code for the forces and phonopy 4.13 for the interpolation, with our own scripts for the force constants and sums", "known_error": "In our tests of r²SCAN on insulators without moments, the highest optical frequency at Γ, without any longitudinal shift, was typically 1.3% from the measured one (91 crystals) and the entropy at 298 K 1.2% (62), with nine in ten within about 6 and 4%, but one soft polar mode was 30% too low."}, "notes": ["The force constants are from frozen waves at 6 distinct wavevectors, on a superlattice that is at least 11 Å across.", "The LO–TO splitting is from Born charges and ε∞ found by perturbation theory with r²SCAN.", "The sums over the modes are given whether or not the crystal survives to each temperature, and leave out anharmonicity and thermal expansion.", "An instability between the calculated wavevectors could be missed, as could a weak one to a uniform strain.", "The Debye temperature is that of a Debye spectrum with the same mean frequency, and can lie far from the usual one, which rests on the sound waves.", "The dispersion's lines are in the reciprocal axes of the conventional cell, and run from Γ up to the wave that doubles the primitive cell. A point with * is interpolated, which is least sure for the lowest branches, and can make a real mode imaginary. At ζ = 0 the longitudinal modes have their shift for that direction.", "The remaining notes are on the crystal's structure and ground state.", "The gap in r²SCAN is typically 20 to 30% too narrow, by our tests."], "structure": {"cell": {"a": 5.834, "c": 4.711}, "sites": [["Rb", "2d", "1/3", "2/3", 0.2555], ["Li", "1a", 0, 0, 0], ["Co", "1b", 0, 0, 0.5], ["H", "6i", 0.1261, 0.8739, 0.6907]], "relaxed_in": "r²SCAN", "starting_structure": "a calculated one, made by putting other elements into a structure from the Materials Project or the Crystallography Open Database and relaxing it with the learned potential PET-OMat"}, "values": {"has_imaginary_modes": false, "highest_frequency_cm-1": 1745, "optical_frequencies_at_gamma_cm-1": [63, 82, 90, 90, 129, 129, 313, 313, 432, 541, 594, 594, 766, 819, 819, 913, 913, 945, 945, 980, 1014, 1499, 1525, 1525, 1722, 1722, 1744], "frequencies_at_zone_boundary_cm-1": {"M": [42, 50, 61, 61, 70, 86, 105, 128, 146, 314, 321, 438, 541, 594, 598, 768, 819, 821, 913, 913, 944, 947, 979, 1014, 1467, 1526, 1602, 1720, 1732, 1744], "A": [49, 49, 62, 74, 78, 78, 134, 134, 229, 278, 278, 440, 546, 611, 611, 764, 822, 822, 899, 899, 944, 944, 973, 1020, 1504, 1504, 1596, 1728, 1728, 1743], "L": [56, 58, 65, 74, 88, 88, 131, 146, 220, 278, 282, 447, 538, 612, 616, 764, 821, 824, 899, 899, 944, 948, 972, 1012, 1500, 1526, 1544, 1728, 1739, 1742]}, "dispersion_cm-1": {"(ζ, 0, 0)": {"ζ = 0": [0, 0, 0, 63, 82, 90, 90, 129, 178, 313, 321, 432, 541, 594, 594, 766, 819, 819, 913, 914, 945, 945, 980, 1014, 1499, 1525, 1606, 1722, 1722, 1744], "ζ = 1/4*": [24, 37, 55, 69, 71, 83, 90, 129, 166, 314, 321, 435, 541, 594, 596, 767, 819, 820, 913, 913, 944, 946, 980, 1014, 1483, 1525, 1603, 1721, 1728, 1744], "ζ = 1/2": [42, 50, 61, 61, 70, 86, 105, 128, 146, 314, 321, 438, 541, 594, 598, 768, 819, 821, 913, 913, 944, 947, 979, 1014, 1467, 1526, 1602, 1720, 1732, 1744]}, "(ζ, ζ, 0)": {"ζ = 0": [0, 0, 0, 63, 82, 90, 90, 129, 178, 313, 321, 432, 541, 594, 594, 766, 819, 819, 913, 914, 945, 945, 980, 1014, 1499, 1525, 1606, 1722, 1722, 1744], "ζ = 1/3*": [42, 51, 51, 79, 80, 80, 105, 134, 134, 318, 318, 438, 541, 597, 597, 768, 820, 820, 913, 913, 946, 946, 979, 1014, 1463, 1560, 1560, 1730, 1730, 1744], "ζ = 1/2": [42, 50, 61, 61, 70, 86, 105, 128, 146, 314, 321, 438, 541, 594, 598, 768, 819, 821, 913, 913, 944, 947, 979, 1014, 1467, 1526, 1602, 1720, 1732, 1744]}, "(0, 0, ζ)": {"ζ = 0": [0, 0, 0, 63, 90, 90, 118, 129, 129, 313, 313, 432, 573, 594, 594, 766, 819, 819, 913, 913, 945, 945, 987, 1014, 1525, 1525, 1606, 1722, 1722, 1744], "ζ = 1/4": [28, 28, 54, 69, 86, 86, 131, 131, 176, 297, 297, 436, 561, 602, 602, 765, 821, 821, 906, 906, 945, 945, 979, 1018, 1515, 1515, 1601, 1725, 1725, 1743], "ζ = 1/2": [49, 49, 62, 74, 78, 78, 134, 134, 229, 278, 278, 440, 546, 611, 611, 764, 822, 822, 899, 899, 944, 944, 973, 1020, 1504, 1504, 1596, 1728, 1728, 1743]}}, "density_of_states": {"bin_width_cm-1": 100, "percent_of_modes": [20, 9, 4, 3, 3, 5, 5, 3, 8, 15, 3, 0, 0, 0, 1, 9, 0, 10]}, "mean_frequency_cm-1": 717, "mean_frequency_by_element_cm-1": {"Rb": 74, "Li": 387, "Co": 218, "H": 1070}, "debye_temperature_of_the_mean_frequency_K": 1376, "widest_gap_cm-1": 443, "branch_groups": [{"branches": 9, "range_cm-1": [0, 229], "kinetic_energy_percent": {"Rb": 66, "Co": 30}}, {"branches": 2, "range_cm-1": [278, 321], "kinetic_energy_percent": {"Li": 89}}, {"branches": 1, "range_cm-1": [432, 448], "kinetic_energy_percent": {"H": 100}}, {"branches": 1, "range_cm-1": [538, 573], "kinetic_energy_percent": {"Li": 91}}, {"branches": 2, "range_cm-1": [594, 616], "kinetic_energy_percent": {"H": 95}}, {"branches": 1, "range_cm-1": [764, 768], "kinetic_energy_percent": {"H": 100}}, {"branches": 2, "range_cm-1": [819, 824], "kinetic_energy_percent": {"H": 97}}, {"branches": 2, "range_cm-1": [899, 914], "kinetic_energy_percent": {"H": 99}}, {"branches": 2, "range_cm-1": [944, 948], "kinetic_energy_percent": {"H": 100}}, {"branches": 1, "range_cm-1": [972, 987], "kinetic_energy_percent": {"H": 95}}, {"branches": 1, "range_cm-1": [1011, 1020], "kinetic_energy_percent": {"H": 98}}, {"branches": 3, "range_cm-1": [1463, 1606], "kinetic_energy_percent": {"H": 96}}, {"branches": 3, "range_cm-1": [1720, 1745], "kinetic_energy_percent": {"H": 100}}], "zero_point_energy_meV_per_atom": 133.4, "vibrational_free_energy_meV_per_atom": {"50 K": 133, "100 K": 130, "200 K": 120, "298 K": 105, "600 K": 34, "1000 K": -105}, "vibrational_entropy_J_per_K_mol_atoms": {"50 K": 2.9, "100 K": 6.8, "200 K": 12.6, "298 K": 17.0, "600 K": 28.0, "1000 K": 38.5}, "isochoric_heat_capacity_J_per_K_mol_atoms": {"50 K": 4.4, "100 K": 6.9, "200 K": 9.9, "298 K": 12.7, "600 K": 18.7, "1000 K": 22.0}, "isochoric_specific_heat_at_298_K_J_per_g_K": 0.523, "mean_on_site_force_constant_N_per_m": {"Rb": 32, "Li": 72, "Co": 452, "H": 79}, "rms_displacement_along_one_axis_at_298_K_Å": {"Rb": 0.151, "Li": 0.14, "Co": 0.115, "H": 0.177}, "rms_displacement_along_one_axis_at_0_K_Å": {"Rb": 0.055, "Li": 0.088, "Co": 0.048, "H": 0.141}, "rms_displacement_by_axis_at_298_K_Å": {"Rb": {"c": 0.172, "perpendicular to c": 0.138}, "Li": {"c": 0.122, "perpendicular to c": 0.148}, "Co": {"c": 0.111, "perpendicular to c": 0.117}, "H": {"c": 0.172, "perpendicular to c": 0.18}}}, "ground_state": {"method": "r²SCAN", "program": "dft", "energy_above_hull_meV_per_atom": 0, "magnetic_order": "none"}, "notes_on_the_results": {"notes": ["The optical frequencies at Γ are without the shift of the longitudinal modes, which takes none above the highest.", "The zone's boundary is listed only where a wave doubles the cell. The softest mode there has 57% of its kinetic energy on Rb and 36% on Co, and moves the atoms mostly along c."]}, "run_times": {"this_property": ["r²SCAN single point, 11 runs (10 atoms, 144 k-points): 12 to 23 s each on 4 vCPUs (Intel Xeon), summing to 3.7 min.", "r²SCAN single point, 37 runs: from 6 s (20 atoms, 72 k-points) to 25 s (40 atoms, 36 k-points) on 16 vCPUs, summing to 9.2 min.", "r²SCAN DFPT permittivity and Born charges with their ground state (10 atoms, 150 k-points, further k-points of its own for the field's response): 10 s on 16 vCPUs (Intel Xeon).", "phonopy, phonon spectrum and thermal properties from given force constants (10 atoms): 3 s on 4 vCPUs (AMD EPYC).", "phonopy, phonon density of states from given force constants (10 atoms): 2 s on 4 vCPUs (AMD EPYC).", "phonopy, phonon dispersion from given force constants (10 atoms): 1 s on 4 vCPUs (AMD EPYC).", "Together these used 2.8 vCPU-hours."]}}